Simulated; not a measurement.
{"formula": "ScFeC2", "space_group": "P4/nmm", "property": "phonon-limited electrical resistivity", "method": {"name": "An attempt at harmonic phonons and their coupling to each spin's electrons by linear response in PBEsol, without spin–orbit coupling, and then at the Boltzmann equation with the spins held as they came out, whose result our own script scales to the converged plasma energies", "program": "dft"}, "notes": ["Magnons and disorder of the spins are left out. They add to the resistivity and mix the two spins' currents, the more so the nearer the ordering temperature is, which isn't calculated here.", "These numbers are for spins that are held in order, which can itself make directions differ. If the real crystal orders only below 300 K, or not at all, then at 300 K its current isn't polarised, and any disordered moments may scatter more than the phonons do.", "It's in PBEsol since we don't run r²SCAN's linear response on magnets.", "The remaining notes are on the crystal's structure and ground state.", "r²SCAN puts the magnetic metals Cr, Fe and Co too low in energy beside many of their compounds, so one that has been made can seem unstable, most of all where that element is among its competing phases.", "r²SCAN can give a metal moments that are too large, or that the real one lacks, and can choose the wrong order."], "caution": "Some of these results are doubtful; see the notes after them.", "values": {"resistivity_300K_microohm_cm": null}, "structure": {"origin_choice": 2, "cell": {"a": 3.328, "c": 7.491}, "sites": [["Sc", "2c", 0.25, 0.25, 0.3484], ["Fe", "2a", 0.75, 0.25, 0], ["C", "2c", 0.25, 0.25, 0.6421], ["C", "2c", 0.25, 0.25, 0.8266]], "relaxed_in": "r²SCAN", "starting_structure": "a calculated one from the Materials Project"}, "ground_state": {"method": "r²SCAN", "program": "dft", "energy_above_hull_meV_per_atom": 39, "magnetic_order": "antiferromagnetic"}, "notes_on_the_results": {"notes": ["No value is given. PBEsol loses or turns 57% of its moments, so the response would be of another state than the ground state's. Either state may be the real one.", "The run's numbers follow all the same. They may be far off.", "The DFT code relaxed the crystal again in PBEsol, starting from the ground state's magnetic order, where its volume is 4.4% smaller, its cell's proportions change by 3% and its atoms move by up to 0.13 Å. The moments within its atoms' spheres are 57% below the ground state's. Linear response gave its harmonic phonons and their coupling to each spin's electrons, on a mesh that stands for a supercell 13 Å wide.", "With the spins held as they came out, the Boltzmann equation gives a perfect crystal 41.2 μΩ cm from phonons at 300 K, as the inverse of its mean conductivity. It is 38.4 in the plane of a and b, and 48.2 along c. The mean free path, weighted by the current, is 5.92 nm.", "Carriers, in PBEsol: those of each spin have a plasma energy of 2.38 eV and 0.21 states per eV per atom, with λ = 0.82 and λ_tr = 0.68. λ_tr counts each collision by how much it turns the current.", "The two spins conduct alike along every direction, so the current isn't polarised.", "By Drude's formula, the resistivity is scaled from the plasma energies on the Fermi surface's mesh to the converged ones. On half as many points along each axis of that mesh, it differs by up to 7%. For a spin that carries much of the current, the density of states on the mesh for the Fermi surface is 5% below the converged one, so λ is probably about as much too low. The phonons' own mesh wasn't refined. At q = (0, 0, 0.25), q = (0.5, 0, 0.25) and q = (0.5, 0.5, 0.25) in the reciprocal axes of the cell that is given, where a distortion would double the magnetic cell, the phonons are merely interpolated, so an instability there could be missed.", "The remaining notes are on the crystal's structure and ground state.", "Learned potentials relaxed some other structures of this formula and put them higher, and DFT didn't calculate them, so one may still be lower."], "on_the_method": {"known_error": "It leaves out magnons and disorder of the spins, and in our tests it gave 0.24 to 0.79 times the measured resistivities of seven magnets that are ordered at 300 K, and Fe's current a polarisation of 21%, against 77% measured in a film (arXiv:2412.20531). Those runs had passed the checks that this one failed."}}, "run_times": {"this_property": ["PBEsol single point, 2 runs (16 atoms, spin-polarised): 8 s (50 k-points) and 24 s (576 k-points) on 4 vCPUs (AMD EPYC).", "PBEsol relaxation (16 atoms, 256 k-points, spin-polarised, 8 steps): 11 s on 16 vCPUs (Intel Xeon).", "PBEsol DFPT electron–phonon coupling with its ground state and Boltzmann resistivity (16 atoms, 432 k-points, 16-point q-mesh, 3,456-point fine k- and q-mesh, spin-polarised): 48 min on 60 vCPUs (Intel Xeon).", "Together these used 48 vCPU-hours."]}}